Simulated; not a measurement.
{"formula": "Os2Si3", "space_group": "Pbcn", "property": "relaxed structure and ground state", "method": {"name": "r²SCAN0", "program": "dft", "in_general": "The crystal is relaxed with density functional theory in a plane-wave PAW code, using r²SCAN0, a hybrid of r²SCAN with a quarter of exact exchange, with spin. DFT starts from a learned potential's guess (PET-MAD or PET-OMat) where that lies near the starting structure, and from the starting structure too where the guess goes far. A few collinear magnetic orders are tried wherever a moment survives, and the relaxation keeps the starting symmetry unless such an order lowers it. All this is at 0 K, for perfectly ordered crystals, without zero-point energy, spin–orbit coupling, a Hubbard U or long-range dispersion forces. Here r²SCAN relaxes each crystal first and searches its magnetic orders. r²SCAN0 then relaxes it again on a coarser k-mesh, and its energy is corrected to the usual mesh by the change that r²SCAN shows between the two. In HSE06, where we tested it, that leaves an error of about 2 meV per atom in an insulator, and up to 20 in a metal. Where both functionals give a crystal no moments and a gap of over 0.15 eV, and r²SCAN shows that the coarser mesh displaces its structure, that is corrected in the same way.", "caveats": ["r²SCAN0 is meant for wide gaps. In our tests, those that it put under 5 eV were 0.8 eV too wide on average."]}, "structure": {"cell": {"a": 11.101, "b": 8.898, "c": 5.552}, "sites": [["Os", "4c", 0, 0.038, 0.25], ["Os", "4c", 0, 0.5769, 0.25], ["Os", "8d", 0.245, 0.1873, 0.237], ["Si", "8d", 0.074, 0.2049, 0.9422], ["Si", "8d", 0.1317, 0.3954, 0.3961], ["Si", "8d", 0.1802, 0.0634, 0.5886]], "relaxed_in": "r²SCAN0", "starting_structure": "a calculated one from the Materials Project", "before_relaxation": {"space_group": "Pbcn", "cell": {"a": 11.195, "b": 8.966, "c": 5.598}, "sites": [["Os", "4c", 0, 0.0371, 0.25], ["Os", "4c", 0, 0.577, 0.25], ["Os", "8d", 0.2448, 0.1872, 0.2374], ["Si", "8d", 0.0745, 0.2043, 0.9418], ["Si", "8d", 0.1312, 0.3951, 0.397], ["Si", "8d", 0.1809, 0.0633, 0.5894]]}}, "values": {"volume_Å3_per_atom": 13.71, "density_g_per_cm3": 11.26, "formation_energy_eV_per_atom": -0.637, "band_gap_eV": 2.18, "least_direct_gap_eV": 2.18, "magnetic_order": "none"}, "notes_on_the_results": {"notes": ["Relaxed Os₂Si₃: space group Pbcn, 40 atoms in the primitive cell, 13.71 Å³ per atom, 11.26 g/cm³", "Neighbours: Os1 has 8 Si at 2.37 to 2.75 Å and 4 Os (2 at 2.86 and 2 at 3.03 Å). Os2 has 6 Si (2 at 2.32, 2 at 2.36 and 2 at 2.46 Å) and 4 Os (2 at 3.00 and 2 at 3.09 Å). Os3 has 7 Si at 2.35 to 2.51 Å and 4 Os (2 at 2.99, 1 at 3.00 and 1 at 3.03 Å). Si1 has 5 Os at 2.36 to 2.55 Å and 3 Si (1 at 2.61, 1 at 2.69 and 1 at 2.78 Å). Si2 has 4 Os at 2.32 to 2.46 Å and 2 Si at 2.72 and 2.78 Å. Si3 has 5 Os at 2.35 to 2.75 Å and 4 Si (1 at 2.61, 1 at 2.72 and 2 at 2.78 Å).", "Formation energy: −0.637 eV per atom, from hcp Os (space group P6_3/mmc) and Si (space group Fd-3m).", "Magnetism: no moments. No lower state with moments came from a search in r²SCAN, or from a start with high spins in r²SCAN0.", "r²SCAN had relaxed the crystal to 14.02 Å³ per atom.", "Band gap (r²SCAN0): 2.18 eV, direct, at Γ. On this structure r²SCAN's gap is 0.97 eV, and direct. r²SCAN0 is meant for wide gaps. In our tests, those that it put under 5 eV were 0.8 eV too wide on average."]}, "run_times": {"this_calculation": ["The learned potential PET-MAD, first guess at the structure, which DFT may not use (40 atoms): 28 s on 4 vCPUs (AMD EPYC).", "r²SCAN single point, 2 runs (40 atoms): 14 s (8 k-points) and 2.0 min (16 k-points, spin-polarised) on 4 vCPUs (Intel Xeon).", "r²SCAN single point, 3 runs (40 atoms): from 17 s (90 k-points) to 21 s (96 k-points) on 16 vCPUs (AMD EPYC), summing to 55 s.", "r²SCAN relaxation, 2 runs (40 atoms): 12 s (32 k-points, 2 steps) and 15 s (16 k-points, 6 steps) on 16 vCPUs (AMD EPYC).", "r²SCAN0 single point, 2 runs (40 atoms, 8 k-points): 39 s and 68 s (spin-polarised) on 16 vCPUs (AMD EPYC).", "r²SCAN0 single point (40 atoms, 45 k-points): 44 s on 32 vCPUs (AMD EPYC).", "r²SCAN0 single point (40 atoms, 8 k-points, spin-polarised): 4.9 min on 16 vCPUs (AMD EPYC).", "r²SCAN0 relaxation (40 atoms, 8 k-points, 5 steps): 84 s on 16 vCPUs (AMD EPYC).", "r²SCAN single point with band energies, 3 runs (40 atoms, 54 k-points): from 12 s (bands at 6 k-points) to 33 s (bands at 69 k-points) on 16 vCPUs (AMD EPYC), summing to 58 s.", "r²SCAN0 single point with band energies (40 atoms, 45 k-points, bands at 2 k-points): 69 s on 32 vCPUs (AMD EPYC).", "Together these used 4.0 vCPU-hours."]}}